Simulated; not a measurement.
{"formula": "AuGa", "space_group": "I4/mcm", "property": "electric field gradients and quadrupole couplings", "method": {"name": "r²SCAN", "program": "dft", "known_error": "These runs use's own PAW data, which differ from the ground state's."}, "notes": ["The gradients are for atoms at rest. Vzz is the tensor's principal value of largest size. A coupling is the size of eQVzz/h, for the isotope's tabulated quadrupole moment Q (Stone, IAEA, INDC(NDS)-0833, 2021).", "Spin–orbit coupling is left out, which can move the gradients at and beside Au. In our tests it moved some heavy elements' by next to nothing, and Bi's in Bi₂Se₃ by over half."], "caution": "Some of these results are doubtful; see the notes after them.", "values": {"sites": {"Au": {"Vzz_1e21_V_per_m2": 38.5, "asymmetry": 0.18, "Vzz_axis": "at right angles to c", "isotope": "197Au", "quadrupole_coupling_size_MHz": 510, "highest_NQR_line_MHz": 256}, "Ga": {"Vzz_1e21_V_per_m2": -5.55, "asymmetry": 0.99, "isotope": "69Ga", "quadrupole_coupling_size_MHz": 22.9, "highest_NQR_line_MHz": 13.2}}}, "structure": {"cell": {"a": 8.728, "c": 4.887}, "sites": [["Au", "8h", 0.1831, 0.6831, 0], ["Ga", "8h", 0.3893, 0.8893, 0]], "relaxed_in": "r²SCAN", "starting_structure": "a calculated one from the Alexandria database"}, "ground_state": {"method": "r²SCAN", "program": "dft", "energy_above_hull_meV_per_atom": 67, "magnetic_order": "none"}, "notes_on_the_results": {"notes": ["By Löwdin's projections in the DFT code, Au's d orbitals hold 9.60 electrons, and dxy + dx²−y² − (dxz + dyz)/2 − dz² is −0.14, with z along the axis of Vzz. These counts move charge from anions to cations, so they compare only between sites with like neighbours, and to about 0.03 electron. A positive imbalance makes Vzz more positive, but uneven p orbitals, which aren't counted, often outweigh it.", "The gradient at Au is less sure than the known error says. Those of linear gold(I) were 11 to 38% too small, and those of square-planar gold(III) up to 1.9 mm/s off, most of all where the measured one is near zero.", "At Ga, a coarser mesh of k-points may change the gradient by up to a quarter, or by 0.04 × 10²¹ V/m² where it is small.", "Where the asymmetry is near 1, Vzz's sign and axis say little.", "The remaining notes are on the crystal's structure and ground state.", "The crystal lies 67 meV per atom above another structure of this formula, a measured one (COD 9008926) in space group Pnma."]}, "run_times": {"this_property": ["r²SCAN single point with electric field gradients (8 atoms, 2,592 k-points): 2.5 min on 4 vCPUs (Intel Xeon).", "r²SCAN single point with electric field gradients on a coarser k-mesh as a check (8 atoms, 1,215 k-points): 50 s on 4 vCPUs (Intel Xeon).", "r²SCAN single point (8 atoms, 500 k-points): 21 s on 4 vCPUs (Intel Xeon).", "Together these used 15 vCPU-minutes."]}}